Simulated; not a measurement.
{"formula": "Sr5V3O12F", "space_group": "P6_3/m", "property": "doping limits", "method": {"name": "r²SCAN supercells of the charged native defects, at one k-point, corrected for their size, and set against HSE06's band edges", "program": "VASP 6.6.1, with our DFT code for the band edges and the permittivity, and pydefect 0.10.1 for the correction", "known_error": "Where two crystals' limits differed by 0.75 eV or more, the one with the lower value had reached the higher measured carrier density in 26 of 26 p-type pairs, mostly against three oxides, and 36 of 47 n-type ones, and in wide gaps the limits can be too hopeful by 0.7 eV or more."}, "notes": ["The limits are from vacancies of Sr, V, O and F; the vacancy of a whole VO₄ ion; interstitial Sr, V, O and F; the antisites F on O, F on Sr, F on V, O on Sr, O on V, Sr on F, Sr on O, V on F, V on O, V on Sr and O on F. Net charges are in brackets, with any spin. With its electrons paired, each is taken at its usual charges, or, if it has none, at growing charges of both signs, up to one that is too great for it, and beyond 4 only as far as its ions' full charges lead. Unpaired electrons are tried where one of those states has a level for them. A listed state needn't be the defect's stable one anywhere in the gap, and at a high charge may include carriers that the host traps beside it. No molecular ion was calculated as an interstitial. The supercell has 84 atoms, and its images lie 10.0 Å apart. There, at one mean-value k-point, away from Γ, VASP relaxed 181 defect structures with PBEsol, and then, with r²SCAN, each defect's best at each charge that it held. A relaxation stops, often at its first step in the second functional, once it is predicted to gain under 4 meV more in the first or 8 meV in the second, and that gain is counted. One that runs out of steps may have up to 50 meV left. The size correction (after Kumagai and Oba) uses a static permittivity of 8.3 to 10.6 by axis.", "A limit is the Fermi level at which the first of these native defects costs nothing, and says nothing of whether a dopant dissolves or is shallow. The growth may be as rich in F as the element is at 0 K, and isn't limited by the hot gas.", "Aligned by the mean electrostatic potential, HSE06's valence-band top lies 0.70 eV below r²SCAN's, and its conduction-band bottom 0.58 eV above r²SCAN's, whose gap is 4.38 eV with the supercell's settings. HSE06 can make a gap this wide too narrow, and both limits too hopeful. In our tests the limits were up to 0.7 eV too hopeful in main-group oxides and nitrides, and the gaps fell shortest in salts, while those of titanates and a tantalate were about right. The chemical potentials are bounded by the crystal's competing phases, calculated in our DFT code with r²SCAN at 0 K, and by O₂ at 1000 K and 1 bar, with free energies from CODATA and the NIST-JANAF tables. Any lower form of its own formula is ignored.", "The remaining notes are on the crystal's structure and ground state.", "In our tests on thirteen oxides of pentavalent V, the gap in r²SCAN was from 13% narrower than the measured one to 30% wider, and more often wider."], "caution": "Some of these results are doubtful; see the notes after them.", "values": {"host_band_gap_eV": 5.66, "p_type_limit_above_valence_band_eV": null, "n_type_limit_below_conduction_band_eV": -0.04, "growth_for_these_limits": "the best for each doping", "are_only_lower_bounds": true}, "structure": {"cell": {"a": 10.008, "c": 7.43}, "sites": [["Sr", "4f", "1/3", "2/3", 0.0011], ["Sr", "6h", 0.0097, 0.2494, 0.25], ["V", "6h", 0.3991, 0.3678, 0.25], ["O", "6h", 0.1656, 0.6825, 0.25], ["O", "6h", 0.5297, 0.1268, 0.25], ["O", "12i", 0.0918, 0.3411, 0.5675], ["F", "2a", 0, 0, 0.25]], "relaxed_in": "r²SCAN", "starting_structure": "a calculated one from the Materials Project"}, "ground_state": {"method": "r²SCAN", "program": "our DFT code", "energy_above_hull_meV_per_atom": 0, "magnetic_order": "none"}, "notes_on_the_results": {"notes": ["p-type limit: not settled, since the O vacancy (2+) distorts the whole cell, and the run that would show whether the perfect crystal gains by that didn't settle. Taken as they are, the energies put it at 1.61 eV, counted from the valence-band top into the gap. That can't be trusted, since this defect's energy may include a gain that is the crystal's own. Besides, a calculation gave no energy for interstitial F (+), interstitial Sr (2+), interstitial V (5+) and V on Sr (3+), which might pin first. This is with chemical potentials, counted from the elements at 0 K, of −6.48 eV for Sr, −6.36 eV for V, −1.10 eV for O and −3.14 eV for F, in equilibrium with O₂ gas at 1000 K and 1 bar and solid Sr₂V₂O₇ from the Materials Project.", "In that growth, with the Fermi level at the valence-band top, the formation energies, in the order in which the donors would pin it, are −3.23 eV for the O vacancy (2+), −1.61 eV for F on O (+), −1.18 eV for the F vacancy (+), −3.07 eV for the VO₄ vacancy (3+), −2.73 eV for Sr on F (3+), −3.63 eV for Sr on O (4+), −0.94 eV for Sr on O (3+, spin 1/2), 0.69 eV for the VO₄ vacancy (2+, spin 1/2), 0.37 eV for the O vacancy (+, spin 1/2), 0.84 eV for Sr on F (2+, spin 1/2), 2.40 eV for V on O (3+, spin 1), 2.60 eV for Sr on O (2+), 3.62 eV for V on F (2+, spin 1), 4.40 eV for O on Sr (2+), 5.04 eV for V on O (2+, spin 1/2), 7.00 eV for F on V (2+), 4.83 eV for O on Sr (+, spin 1/2), 4.84 eV for Sr on F (+, spin 1), 6.59 eV for Sr on O (+, spin 1/2), 6.77 eV for F on Sr (+), 7.57 eV for V on F (+, spin 5/2), 7.60 eV for O on V (+), 7.81 eV for F on V (+, spin 1/2) and 8.77 eV for V on O (+, spin 1). For F on V (3+), V on F (6+), a lower form of V on O (3+, spin 1), V on O (5+) and V on O (7+) there is only a rough estimate from PBEsol, by which each would pin the Fermi level later. Around the O vacancy (2+), one O atom nearby moves 2.6 Å, to lie between two empty sites, and then has 1 V at 1.68 Å, while one other O atom moves 2.6 Å towards the site.", "n-type limit: −0.04 eV, counted from the conduction-band bottom into the gap, and so inside the band. Only with the Fermi level there would O on F (−) and interstitial F (−) cost nothing. In a gap this wide, the error in that edge leaves it open whether n-type doping is hindered. This is in the growth that favours n-type doping most, with chemical potentials, counted from the elements at 0 K, of −1.66 eV for Sr, −0.43 eV for V, −4.39 eV for O and −5.55 eV for F, in equilibrium with solid Sr₂VO₄ from the Materials Project and solid Sr₂₀V₁₅O₄₉ from the Materials Project.", "In that growth, with the Fermi level at the conduction-band bottom, the formation energies, in the order in which the acceptors would pin it, are 0.04 eV for O on F (−), 0.04 eV for interstitial F (−), 0.65 eV for interstitial O (2−), 0.78 eV for the Sr vacancy (2−), 2.88 eV for O on Sr (4−), 3.58 eV for F on Sr (3−), 6.69 eV for the V vacancy (5−), 4.48 eV for O on Sr (3−, spin 1/2), 7.20 eV for the V vacancy (4−, spin 1/2), 2.80 eV for interstitial O (−, spin 1/2), 11.96 eV for F on V (4−), 6.08 eV for O on Sr (2−), 7.06 eV for F on Sr (2−, spin 1/2), 3.68 eV for V on O (−), 3.73 eV for Sr on F (−), 11.57 eV for O on V (3−), 12.75 eV for F on V (3−, spin 1/2), 5.11 eV for the Sr vacancy (−, spin 1/2), 12.96 eV for O on V (2−, spin 1/2), 8.39 eV for F on Sr (−), 9.63 eV for O on Sr (−, spin 1/2) and 15.44 eV for O on V (−). O on F (−) has 3 Sr at 2.32 Å, where F had 3 Sr at 2.45 Å.", "F on Sr (3+), F on Sr (2+), O on Sr (4+), O on Sr (3+), O on V (3+) and O on V (2+) are left out, since each doesn't hold that charge here, and takes electrons from the valence band or from distant atoms. The F vacancy (−), O on V (7−), Sr on F (3−), V on F (4−) and V on O (3−) are left out, since each doesn't hold that charge here, and gives electrons to the conduction band or to distant atoms. F on V (4+), V on F (4+), V on F (3+), V on O (4+), F on V (2−), F on V (6−), O on V (5−), Sr on F (2−), Sr on O (2−), Sr on O (4−), V on F (2−), V on F (3−) and V on O (2−) are left out, since each gave no energy, so a limit may in truth lie deeper in the gap. Whether a defect holds a charge was tested only in PBEsol or r²SCAN, so a state that is left out might be held with the Fermi level between r²SCAN's band edge and HSE06's. The n-type limit lies beyond r²SCAN's own band edge, so such a state could pin the Fermi level sooner. One of the runs for each of F on V (2+), O on Sr (2+), Sr on O (4+), V on F (2+, spin 1), V on F (6+), V on O (3+, spin 1), V on O (5+), V on O (7+), F on Sr (3−), F on Sr (2−, spin 1/2), F on V (4−), O on Sr (4−), O on V (3−), O on V (7−), Sr on F (3−), V on F (4−), V on O (−) and V on O (3−) gave no usable energy, so a cheaper form may have been missed. A hole or an electron in a wide orbital that is made of a band's own states is taken to move with that band's edge from r²SCAN to HSE06. The formation energies above include that change, which is 1.41 eV for F on Sr (+) and 1.16 eV for Sr on F (−).", "A self-trapped electron in the perfect crystal, which isn't counted here, costs nothing with the Fermi level 0.96 eV below the conduction-band bottom, so by this method it pins the Fermi level there first."]}, "run_times": {"this_property": ["Our DFT code, r²SCAN single point (42 atoms, 3×3×3 k-mesh): 19 s on 4 vCPUs (AMD EPYC).", "Our DFT code, HSE06 single point with band energies (42 atoms, 12 k-points, bands at 6 k-points): 4.7 min on 16 vCPUs (AMD EPYC).", "Our DFT code, r²SCAN single point with band energies (42 atoms, 36 k-points, bands at 4 k-points): 13 s on 16 vCPUs (AMD EPYC).", "Our DFT code, r²SCAN DFPT Γ-point phonons, permittivity and Born charges with their ground state (42 atoms, 3×3×3 k-mesh, further k-points of its own for the field's response): 3.0 min on 16 vCPUs (AMD EPYC).", "pydefect, finite-size charge corrections, 182 runs: 2 to 5 s each on 4 vCPUs, summing to 7.7 min.", "Its runs, timed or not, include those on the perfect crystal, and any on an element, but not those behind its hull of competing phases."]}}